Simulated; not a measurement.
{"material": "amorphous Zr₀.₉Al₀.₁O₁.₉₅ on Si", "family": "amorphous insulators on silicon, germanium and other cubic channels", "design": {"channel": "Si", "host": "Zr", "guest": "Al", "share": 0.1, "nitrogen": 0}, "what": "one cell of amorphous Zr₀.₉Al₀.₁O₁.₉₅", "formula": "Al4Zr31O68", "method": "Quenched from the melt with the learned potential PET-MAD, which also gave the vibrations, and relaxed with its cell in r²SCAN (our DFT code). The gap with vibrations is from one snapshot, so its difference from the gap at rest is noisy. A gap is at Γ. It passes over one filled level for every 20 anions, and up to as many empty ones that are spread over fewer than ten atoms. The optical permittivity is from r²SCAN in VASP.", "check_against_measurements": {"summary": "This method failed its check, against internal photoemission from one group on 12 channels and photoemission from seven groups on silicon. Between channels, a change in the insulator's conduction edge over the channel's valence edge was 0.68 eV off (root mean square), where 0.5 was allowed and predicting no change gives 0.70. A change of insulator was 0.69 eV off for electrons, against 0.64, and 0.87 for holes, against 0.92. Without silica, both were about twice as far off as predicting no change. Against internal photoemission, the conduction edges of insulators other than silica lay 0.5 eV too low on silicon, on average, and 0.5 eV too high on germanium. Barriers for holes were 0.7 eV too high on average, and Al₂O₃'s and HfO₂'s on silicon 0.9 to 2.3 eV too high. Nine of the alloy channels weren't compared, SiGe among them. The channel's gap, which the barrier for electrons subtracts, is unchecked, as are the density, the permittivity and the bonds.", "properties": {}}, "caveats": ["By our own rule, a cell is partly crystallised if its cations' strongest Bragg peak is over half a perfect crystal's. Glassy ones have 0.15 to 0.4 of it, and some lie between.", "The hybrid's gaps of these glasses can miss those of real films by about 2 eV either way. Silica's is 9.9 eV against a measured 8.9 (Afanas'ev and Stesmans, 2000)."], "quench_ps": 14.1, "partly_crystallised": false, "density_g_cm3": 5.006, "optical_permittivity_zz": 4.252, "gap_ev": {"r2scan": 4.137, "hse06": 5.227, "dielectric_dependent_pbe0": 5.854, "dielectric_dependent_pbe0_with_vibrations": 5.623}, "cations": {"Al": {"anions_around": 4.5, "median_bond_angstrom": 1.785}, "Zr": {"anions_around": 6.484, "median_bond_angstrom": 2.133}}, "largest_force_left_ev_angstrom": 0.054, "structure_from_learned_potential": {"lattice_angstrom": [[11.027, 0.0, 0.0], [0.0, 11.027, 0.0], [0.0, 0.0, 11.027]], "sites_fractional": [["O", 0.5336, 0.9528, 0.2401], ["O", 0.8293, 0.7096, 0.6148], ["O", 0.5293, 0.8066, 0.5454], ["O", 0.6672, 0.2823, 0.5589], ["Zr", 0.2896, 0.4983, 0.0383], ["Zr", 0.4747, 0.9366, 0.4164], ["O", 0.0497, 0.7834, 0.6882], ["Zr", 0.0025, 0.1489, 0.3375], ["O", 0.6808, 0.247, 0.2716], ["O", 0.3087, 0.1641, 0.6463], ["Zr", 0.0451, 0.1193, 0.7103], ["O", 0.8784, 0.129, 0.1915], ["Zr", 0.1354, 0.4039, 0.2581], ["O", 0.0018, 0.9266, 0.0959], ["O", 0.3032, 0.5073, 0.2294], ["Zr", 0.5245, 0.6376, 0.4474], ["Zr", 0.5915, 0.03, 0.9163], ["Zr", 0.5342, 0.3381, 0.9135], ["O", 0.7152, 0.9468, 0.6739], ["Zr", 0.5415, 0.3698, 0.2076], ["O", 0.3102, 0.4305, 0.6287], ["Zr", 0.2544, 0.6814, 0.3095], ["O", 0.9758, 0.0027, 0.8404], ["Al", 0.2175, 0.4999, 0.5107], ["O", 0.3165, 0.0124, 0.4356], ["O", 0.3407, 0.3447, 0.9273], ["O", 0.1154, 0.5673, 0.3775], ["O", 0.2597, 0.8614, 0.8805], ["O", 0.1685, 0.2042, 0.2822], ["O", 0.653, 0.3091, 0.0535], ["Zr", 0.2819, 0.3044, 0.757], ["O", 0.333, 0.7367, 0.1231], ["O", 0.6271, 0.6875, 0.3042], ["Zr", 0.8838, 0.0281, 0.0083], ["O", 0.0873, 0.5427, 0.6018], ["O", 0.9706, 0.8028, 0.445], ["O", 0.0992, 0.5387, 0.1099], ["O", 0.124, 0.772, 0.2183], ["O", 0.5804, 0.5472, 0.602], ["O", 0.214, 0.7808, 0.4645], ["Zr", 0.2682, 0.1914, 0.4556], ["Zr", 0.7407, 0.5742, 0.6991], ["Zr", 0.1075, 0.9137, 0.5073], ["Al", 0.7473, 0.6219, 0.2117], ["O", 0.575, 0.4479, 0.3896], ["O", 0.4212, 0.7719, 0.3378], ["O", 0.0911, 0.1322, 0.5138], ["Zr", 0.8248, 0.3075, 0.1313], ["O", 0.4767, 0.4609, 0.0603], ["Zr", 0.7551, 0.3613, 0.4113], ["Zr", 0.1688, 0.7041, 0.8111], ["O", 0.8194, 0.499, 0.5074], ["O", 0.49, 0.9535, 0.7625], ["O", 0.4305, 0.2659, 0.4428], ["O", 0.0709, 0.7456, 0.9531], ["O", 0.2987, 0.602, 0.8906], ["O", 0.2055, 0.1437, 0.8633], ["O", 0.6248, 0.6515, 0.0889], ["Zr", 0.5087, 0.7787, 0.1623], ["Zr", 0.7584, 0.108, 0.5826], ["O", 0.4757, 0.3101, 0.7382], ["O", 0.6971, 0.056, 0.0664], ["O", 0.354, 0.5761, 0.4556], ["Al", 0.0314, 0.4535, 0.7197], ["O", 0.192, 0.3352, 0.0915], ["O", 0.6286, 0.7231, 0.7772], ["O", 0.8687, 0.1962, 0.7077], ["O", 0.8464, 0.6995, 0.0945], ["Zr", 0.2949, 0.1851, 0.0601], ["Zr", 0.7038, 0.7393, 0.9498], ["O", 0.4281, 0.2357, 0.1716], ["O", 0.6635, 0.4424, 0.8334], ["O", 0.0933, 0.3076, 0.7248], ["O", 0.8454, 0.1847, 0.4398], ["O", 0.0736, 0.5381, 0.846], ["O", 0.6283, 0.0405, 0.4451], ["Zr", 0.9458, 0.8217, 0.2581], ["O", 0.7781, 0.9046, 0.9041], ["O", 0.8774, 0.6484, 0.3116], ["Zr", 0.4969, 0.3738, 0.568], ["O", 0.8745, 0.4432, 0.7297], ["Zr", 0.9522, 0.6287, 0.4806], ["O", 0.2519, 0.0162, 0.0986], ["O", 0.6616, 0.1888, 0.8436], ["O", 0.8697, 0.4313, 0.9956], ["O", 0.0424, 0.9758, 0.3363], ["O", 0.8412, 0.6628, 0.8503], ["Zr", 0.8873, 0.8591, 0.7326], ["Zr", 0.1822, 0.8578, 0.0634], ["Zr", 0.9678, 0.5872, 0.9955], ["Zr", 0.3107, 0.0129, 0.7879], ["O", 0.9516, 0.3433, 0.2773], ["Al", 0.5874, 0.8494, 0.6876], ["O", 0.438, 0.1227, 0.9374], ["O", 0.79, 0.9102, 0.2643], ["O", 0.1754, 0.9778, 0.6747], ["O", 0.5577, 0.8603, 0.0011], ["O", 0.8926, 0.2088, 0.9721], ["Zr", 0.6928, 0.056, 0.2564], ["O", 0.7395, 0.4598, 0.2255], ["Zr", 0.8054, 0.3116, 0.8435], ["O", 0.9312, 0.9921, 0.6055], ["O", 0.1895, 0.3629, 0.4343]]}, "structure_after_r2scan": {"lattice_angstrom": [[10.987, 0.201, -0.058], [0.201, 11.037, -0.017], [-0.058, -0.017, 11.01]], "sites_fractional": [["O", 0.533, 0.9522, 0.238], ["O", 0.8278, 0.713, 0.6167], ["O", 0.5383, 0.8071, 0.542], ["O", 0.664, 0.2863, 0.559], ["Zr", 0.2841, 0.4935, 0.0377], ["Zr", 0.4811, 0.9365, 0.4135], ["O", 0.0515, 0.7845, 0.6868], ["Zr", 0.0047, 0.1501, 0.3387], ["O", 0.68, 0.2503, 0.2732], ["O", 0.3175, 0.1574, 0.6499], ["Zr", 0.0458, 0.1199, 0.7129], ["O", 0.8763, 0.1295, 0.1924], ["Zr", 0.1362, 0.4015, 0.2594], ["O", 0.0008, 0.9225, 0.0948], ["O", 0.3069, 0.4991, 0.2314], ["Zr", 0.5266, 0.6389, 0.4453], ["Zr", 0.5927, 0.0314, 0.9085], ["Zr", 0.5364, 0.3534, 0.9121], ["O", 0.7128, 0.9543, 0.6785], ["Zr", 0.536, 0.3715, 0.2089], ["O", 0.302, 0.4281, 0.6307], ["Zr", 0.256, 0.6783, 0.3101], ["O", 0.9753, 0.0022, 0.8425], ["Al", 0.2135, 0.4996, 0.5103], ["O", 0.3227, 0.0144, 0.4313], ["O", 0.3419, 0.3373, 0.9312], ["O", 0.1184, 0.5689, 0.379], ["O", 0.2578, 0.852, 0.8789], ["O", 0.1719, 0.2006, 0.2847], ["O", 0.654, 0.3172, 0.0543], ["Zr", 0.2852, 0.2974, 0.7585], ["O", 0.3326, 0.7334, 0.1223], ["O", 0.6291, 0.691, 0.3036], ["Zr", 0.8816, 0.0282, 0.0097], ["O", 0.0827, 0.5439, 0.6029], ["O", 0.9663, 0.8047, 0.446], ["O", 0.1013, 0.5394, 0.1127], ["O", 0.1246, 0.7701, 0.2182], ["O", 0.5805, 0.5506, 0.6025], ["O", 0.214, 0.7812, 0.4627], ["Zr", 0.2696, 0.1898, 0.4615], ["Zr", 0.742, 0.5765, 0.6981], ["Zr", 0.1035, 0.9125, 0.5102], ["Al", 0.7491, 0.6219, 0.2119], ["O", 0.572, 0.4507, 0.3885], ["O", 0.4204, 0.7709, 0.3377], ["O", 0.0924, 0.13, 0.5146], ["Zr", 0.8251, 0.3103, 0.1331], ["O", 0.4735, 0.4658, 0.0603], ["Zr", 0.7537, 0.3641, 0.4135], ["Zr", 0.1712, 0.6968, 0.81], ["O", 0.8176, 0.5027, 0.5086], ["O", 0.4883, 0.9493, 0.7598], ["O", 0.4261, 0.2714, 0.4439], ["O", 0.0723, 0.7395, 0.9516], ["O", 0.3036, 0.5947, 0.8899], ["O", 0.2001, 0.1439, 0.8596], ["O", 0.6264, 0.6513, 0.087], ["Zr", 0.5074, 0.779, 0.1592], ["Zr", 0.7564, 0.1127, 0.5799], ["O", 0.4752, 0.3212, 0.7381], ["O", 0.6921, 0.0622, 0.0621], ["O", 0.3573, 0.5699, 0.4619], ["Al", 0.0325, 0.4513, 0.7193], ["O", 0.1899, 0.3313, 0.0917], ["O", 0.631, 0.7261, 0.7768], ["O", 0.8659, 0.1963, 0.711], ["O", 0.8474, 0.6971, 0.0944], ["Zr", 0.2966, 0.1804, 0.0611], ["Zr", 0.7054, 0.7405, 0.9509], ["O", 0.4335, 0.2331, 0.1676], ["O", 0.6647, 0.4518, 0.8341], ["O", 0.0953, 0.3048, 0.7176], ["O", 0.8486, 0.1911, 0.4436], ["O", 0.0805, 0.5294, 0.8479], ["O", 0.6333, 0.0419, 0.4407], ["Zr", 0.9459, 0.8207, 0.2581], ["O", 0.7793, 0.9044, 0.9047], ["O", 0.879, 0.6493, 0.3114], ["Zr", 0.4875, 0.3852, 0.5659], ["O", 0.8761, 0.4418, 0.7327], ["Zr", 0.9485, 0.632, 0.4828], ["O", 0.2485, 0.0124, 0.0917], ["O", 0.6561, 0.1966, 0.8484], ["O", 0.8718, 0.4314, 0.9982], ["O", 0.039, 0.9747, 0.3371], ["O", 0.8449, 0.661, 0.8512], ["Zr", 0.8893, 0.8638, 0.7348], ["Zr", 0.1808, 0.8534, 0.0616], ["Zr", 0.9685, 0.5844, 0.9934], ["Zr", 0.3099, 0.0048, 0.7944], ["O", 0.9545, 0.3424, 0.2763], ["Al", 0.5919, 0.8511, 0.6846], ["O", 0.4289, 0.1064, 0.9331], ["O", 0.7882, 0.9112, 0.2501], ["O", 0.176, 0.9768, 0.6753], ["O", 0.5609, 0.8637, 0.0019], ["O", 0.8917, 0.2084, 0.974], ["Zr", 0.6885, 0.0592, 0.2499], ["O", 0.7403, 0.4617, 0.2305], ["Zr", 0.8049, 0.3129, 0.8451], ["O", 0.9296, 0.9937, 0.6069], ["O", 0.183, 0.3611, 0.4373]]}, "run_times": ["r²SCAN and HSE06 on the channel's crystal in our DFT code (8 atoms): 26 s on 16 vCPUs (Intel Xeon).", "melt, quench and vibrations of the glass with PET-MAD, 6 runs (103 atoms): 2,084 to 2,220 s each on 4 vCPUs (AMD EPYC).", "r²SCAN relaxation of the glass in our DFT code, 6 runs (103 atoms): 127 to 911 s each on 16 vCPUs (AMD EPYC, Intel Xeon).", "levels of the glass in our DFT code, once with HSE06 and twice with dielectric-dependent PBE0, 6 runs (103 atoms): 203 to 425 s each on 16 vCPUs (AMD EPYC, Intel Xeon).", "melt and quench of the insulator on the channel with PET-MAD, 10 runs (216 atoms): 634 to 1,511 s each on 16 vCPUs (AMD EPYC, Intel Xeon).", "r²SCAN relaxation of the stack in our DFT code, 10 runs (216 atoms): 93 to 169 s each on 16 vCPUs (AMD EPYC, Intel Xeon)."]}